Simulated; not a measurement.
{"formula": "Ca2CuSn3", "space_group": "Pmm2", "property": "orbital make-up of the electronic states", "method": {"name": "r²SCAN, with Löwdin's projections of the states", "program": "our DFT code", "known_error": "In our tests on 61 crystals, our DFT code and VASP agreed within 0.05 eV on a centre and 1 point on a share nine times in ten, but another choice of orbitals often changes a share by 10 to 60% of itself, and typically moves a centre by 0.1 eV, or by 0.3 for an early metal's d and 0.7 for a metal's p."}, "notes": ["Our DFT code projects the states on free atoms' orbitals, made orthogonal by Löwdin's method, and our own script averages over energy, so counts and shares are approximate.", "A shell's centre is the mean energy of the middle 80% of its filled states, over all its element's atoms, and its marks are the means around their 10% and 90% points. Its count includes its share of the bonds, so a formally empty shell has one too.", "Energies are from the Fermi level, and states are counted down to −12 eV, or −17 for Sn 5s and Sn 5p. A shell may have gaps between its marks, so its centre is a mean and needn't be a level. Weight in a distant band can pull a mark far out, and the centre too.", "Densities of states are of both spins, and are converged to about 5%, except beside narrow peaks and in dips. Those at the Fermi level are averaged over about 0.1 eV, so beside a steep edge they take in its tail.", "The rest of the states lies in shells that aren't named, such as most elements' outer s, or in no orbital, as between the atoms. Most metals' empty p shells aren't projected on, so their neighbours' counts and shares take in part of that weight.", "The empty d shell of Ca is projected on for the shares, and not for the counts.", "The d shell of Ca is wide enough to take in part of the neighbours' states, so its weight at the Fermi level can be too high.", "These states are calculated without spin–orbit coupling, which would split Sn 5p."], "structure": {"cell": {"a": 4.518, "b": 4.553, "c": 7.895}, "sites": [["Ca", "1a", 0, 0, 0], ["Ca", "1b", 0, 0.5, 0.4799], ["Cu", "1c", 0.5, 0, 0.2998], ["Sn", "1c", 0.5, 0, 0.6153], ["Sn", "1d", 0.5, 0.5, 0.1769], ["Sn", "1d", 0.5, 0.5, 0.8232]], "relaxed_in": "r²SCAN", "starting_structure": "a calculated one from the Alexandria database"}, "values": {"filled_shells": {"Cu 3d": {"electrons_per_atom": 9.8, "centre_eV": -3.29, "lower_mark_eV": -3.8, "upper_mark_eV": -2.6}, "Sn 5s": {"electrons_per_atom": 1.5, "centre_eV": -7.81, "lower_mark_eV": -9.9, "upper_mark_eV": -3.5}, "Sn 5p": {"electrons_per_atom": 3.4, "centre_eV": -2.64, "lower_mark_eV": -6.2, "upper_mark_eV": -0.7}}, "states_at_the_fermi_level_per_eV_per_atom": 0.29, "mean_states_per_eV_per_atom_in_ranges_from_the_fermi_level": {"−1.5 to 0 eV": 0.42, "−0.3 to 0 eV": 0.33, "0 to 0.3 eV": 0.27, "0 to 1.5 eV": 0.39}, "shares_at_the_fermi_level_percent": {"Sn 5p": 48, "Ca 3d": 34, "Sn 5s": 4, "Cu 3d": 4, "the rest": 10}, "states_at_the_fermi_level_per_eV_per_atom_of_its_element": {"Ca 3d": 0.29, "Cu 3d": 0.067, "Sn 5s": 0.025, "Sn 5p": 0.28}}, "ground_state": {"method": "r²SCAN", "program": "our DFT code", "energy_above_hull_meV_per_atom": 81, "magnetic_order": "none"}, "notes_on_the_results": {"notes": ["Within 1.5 eV of the Fermi level the density of states, per eV and atom and averaged over about 0.1 eV, is highest (0.58) at +1.05 eV. Within 1.5 eV of the Fermi level it is lowest (0.27) at +0.20 eV."]}, "run_times": {"this_property": ["Our DFT code, r²SCAN single point with density of states, 2 runs (6 atoms, 320 k-points, 2,025-point k-mesh for the density of states): 40 to 59 s each on 16 vCPUs (Intel Xeon).", "Of these, the runs added for the analysis of the shells (methods run: r²SCAN) used 11 vCPU-minutes.", "Of these, the runs added for the analysis of the Fermi level (methods run: r²SCAN) used 16 vCPU-minutes.", "A calculation may also rest on runs that weren't added for it."]}}